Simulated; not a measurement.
{"formula": "Rb3HSe2O8", "space_group": "C2/c", "property": "Seebeck coefficient against doping and temperature", "of": {"carriers": "holes"}, "method": {"name": "Boltzmann equation at a constant relaxation time, on HSE06's bands with spin–orbit coupling, as our own script fitted them to its levels and r²SCAN's", "program": "The DFT code and BoltzTraP2 26.3.1", "known_error": "In our only tests with gaps over 1 eV in r²SCAN, on three oxides and TiCoSb, whose gaps reach 2.2 eV, it fell short of all 14 measured coefficients, typically by a third. Our checks add no k-points between the lines that a note describes, so a value can occasionally be off by several times what they show, above all where many bands cross near an edge, as in a supercell."}, "notes": ["Each mass is that of one parabolic band with as many holes and the same conductivity or Seebeck coefficient.", "The values without an axis are for grains of all orientations side by side. In so low a symmetry the axes are the conductivity's principal ones, which are found anew at each doping and temperature.", "While one sign of carrier conducts, the coefficient depends on how the relaxation time changes with energy, and not on its length. The second set of values has scattering in proportion to the density of states, which in doped crystals missed measurements by more, nearly always falling short, and sometimes had the wrong sign.", "Doping only moves the Fermi level in the static crystal's bands, which is crude at 10²¹ per cm³. Phonon drag and polarons are left out, and whether the crystal can be so doped or so heated isn't calculated.", "The remaining notes are on the crystal's structure and ground state.", "The gap in r²SCAN is typically 20 to 30% too narrow, by our tests."], "caution": "Some of these results are doubtful; see the notes after them.", "structure": {"cell": {"a": 15.453, "b": 6.104, "c": 10.458, "beta": 102.92}, "sites": [["Rb", "4e", 0, 0.2437, 0.25], ["Rb", "8f", 0.1931, 0.269, 0.6521], ["H", "4a", 0, 0, 0], ["Se", "8f", 0.1168, 0.2232, 0.9637], ["O", "8f", 0.0059, 0.1706, 0.9429], ["O", "8f", 0.1275, 0.4519, 0.8883], ["O", "8f", 0.1555, 0.2396, 0.1225], ["O", "8f", 0.1578, 0.0129, 0.9004]], "relaxed_in": "r²SCAN", "starting_structure": "a calculated one from the Materials Project"}, "values": {"net_doping_per_cm3": [1e+18, 1e+19, 1e+20, 1e+21], "seebeck_coefficient_microvolt_per_K": {"300 K": [718, 519, 322, 137], "600 K": [808, 610, 412, 218], "900 K": [855, 657, 458, 262]}, "seebeck_coefficient_with_scattering_by_density_of_states_microvolt_per_K": {"300 K": [675, 476, 278, 78], "600 K": [758, 559, 361, 163], "900 K": [813, 614, 416, 220]}, "seebeck_coefficient_by_axis_microvolt_per_K": {"best conducting": {"300 K": [713, 515, 317, 129], "600 K": [802, 604, 406, 211], "900 K": [848, 650, 451, 254]}, "second": {"300 K": [711, 512, 315, 130], "600 K": [797, 599, 401, 205], "900 K": [842, 643, 445, 248]}, "third": {"300 K": [886, 688, 487, 267], "600 K": [900, 701, 502, 301], "900 K": [926, 727, 529, 329]}}, "conductivity_over_relaxation_time_1e18_per_ohm_m_s": {"300 K": [0.0036, 0.036, 0.36, 2.8], "600 K": [0.0016, 0.016, 0.16, 1.4], "900 K": [0.00099, 0.0099, 0.099, 0.92]}, "conductivity_over_relaxation_time_by_axis_1e18_per_ohm_m_s": {"best conducting": {"300 K": [0.0057, 0.057, 0.56, 4.3], "600 K": [0.0024, 0.024, 0.24, 2.1], "900 K": [0.0014, 0.014, 0.14, 1.3]}, "second": {"300 K": [0.0049, 0.049, 0.47, 3.6], "600 K": [0.002, 0.02, 0.2, 1.8], "900 K": [0.0012, 0.012, 0.12, 1.1]}, "third": {"300 K": [0.00034, 0.0034, 0.036, 0.46], "600 K": [0.00041, 0.0042, 0.042, 0.42], "900 K": [0.00037, 0.0037, 0.037, 0.36]}}, "fermi_level_below_the_valence_band_top_eV": {"300 K": [-0.17, -0.11, -0.05, 0.02], "600 K": [-0.4, -0.28, -0.16, -0.04], "900 K": [-0.66, -0.48, -0.3, -0.12]}, "conductivity_mass_in_electron_masses": {"300 K": [7.7, 7.7, 7.9, 10], "600 K": [17, 17, 18, 20], "900 K": [28, 28, 29, 31]}, "seebeck_mass_in_electron_masses": {"300 K": [5.7, 5.7, 5.6, 5.4], "600 K": [5.7, 5.7, 5.7, 5.6], "900 K": [5.5, 5.5, 5.5, 5.4]}, "highest_power_factor_over_relaxation_time_1e10_W_per_m_K2_s": {"300 K": 5.7, "600 K": 6.8, "900 K": 6.3}, "doping_at_that_power_factor_per_cm3": {"300 K": 6e+20, "600 K": 1e+21, "900 K": 1e+21}, "seebeck_coefficient_at_that_power_factor_microvolt_per_K": {"300 K": 180, "600 K": 218, "900 K": 262}, "gap_of_these_bands_eV": 5.96}, "ground_state": {"method": "r²SCAN", "program": "dft", "energy_above_hull_meV_per_atom": 0, "magnetic_order": "none"}, "notes_on_the_results": {"notes": ["The holes are so heavy that they may hop rather than move in bands, which the calculation assumes.", "The bands are r²SCAN's, corrected by a fit to HSE06's own levels at 34 k-points. Near the edges the fit misses a point that is left out of it by about 2 meV, on average.", "The bands have a gap of 5.96 eV, against a gap of 4.71 eV in r²SCAN with spin–orbit coupling.", "Within 0.3 eV of their top, the valence bands have maxima at Γ (one valley), at the zone-boundary point k = (1, 0, 0) (one valley, 0.07 eV lower), at the zone-boundary point k = (1, 0, 0) (one valley, 0.09 eV lower), at Γ (one valley, 0.13 eV lower) and further off at other points. Here k is in the reciprocal axes of the conventional cell. Valleys with a barrier of under 15 meV between them count as one. Where two bands cross, the interpolation can make the crossing look like a valley.", "The sums count the calculated bands' states within 1.2 eV of the band edges, with BoltzTraP2's limit on the Fermi function's argument (fd._FD_XMAX) set to 60. For the second set, our script finds the mean squared velocity at each energy in bins of 0.005 meV, on up to eight randomly shifted k-meshes.", "BoltzTraP2 interpolated the bands from 769 k-points that symmetry leaves distinct, and misses further points near the edges by about 1 meV. The crystal's lattice planes lie up to 10.2 Å apart, so each k-point near a band edge was put on a line of 16 across the zone, at right angles to those planes. As a check, the sums were repeated with lines of half as many, and with a Fourier series that is smoother from one line to the next, each time with other random shifts. That changes the given tables of Seebeck coefficients and conductivities by 2% or less, with a coefficient's size taken as at least 86 μV/K and at most 500.", "The highest power factor is sought among the dopings of 10¹⁷ to 10²¹ per cm³ that give the coefficient the carriers' own sign, and leave the Fermi level within 0.5 eV of the gap. At 600 and 900 K it is still rising at one of those limits."]}, "run_times": {"this_property": ["r²SCAN+SOC single point with band energies, 3 runs (28 atoms, 24 k-points): from 29 s (bands at 4 k-points) to 1.7 min (bands at 60 k-points) on 16 vCPUs (Intel Xeon), summing to 3.0 min.", "Gaussian-process model of a hybrid's correction to the bands, 3 runs: 1 to 2 s each on 4 vCPUs (AMD EPYC), summing to 5 s.", "HSE06+SOC single point with band energies, 4 runs (28 atoms, 9 k-points, light settings): from 80 s to 2.9 min (both of those: bands at 6 k-points) on 32 vCPUs (Intel Xeon), summing to 9.1 min.", "r²SCAN+SOC single point with band energies, 10 runs (28 atoms, 24 k-points): from 64 s (bands at 72 k-points) to 4.8 min (bands at 71 k-points) on 16 vCPUs (Intel Xeon), summing to 21 min.", "BoltzTraP2, band interpolation and Boltzmann transport, 3 runs (28 atoms, 22 bands): from 35 s (769 irreducible k-points) to 37 s (389 irreducible k-points) on 4 vCPUs (AMD EPYC), summing to 1.8 min.", "BoltzTraP2, band interpolation and search for valleys (28 atoms, 22 bands, 63 irreducible k-points): 5 s on 4 vCPUs (AMD EPYC).", "Together these used 11 vCPU-hours."]}}